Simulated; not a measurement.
{"formula": "MgCoNi", "space_group": "Imma", "property": "magnetic moments under pressure", "method": {"name": "r²SCAN, from cells of slightly less and more volume with the shape and atoms relaxed, at 0 K", "program": "dft", "known_error": "In our tests of r²SCAN on three strongly magnetic metals, the net moment's fall with pressure was within 12% of the measured one in two of them, but three times too small in YFe₂, and in 29 crystals whose d ln m/d ln V was 1 or more, another meta-GGA found no magnetic order in half, and typically differed by a factor of two in the rest."}, "notes": ["The remaining notes are on the crystal's structure and ground state.", "r²SCAN puts the magnetic metals Cr, Fe and Co too low in energy beside many of their compounds, so one that has been made can seem unstable, most of all where that element is among its competing phases.", "r²SCAN can give a metal moments that are too large, or that the real one lacks, and can choose the wrong order."], "values": {"log_moment_slope_with_log_volume": 0.65, "hydrostatic_bulk_modulus_GPa": 127}, "structure": {"cell": {"a": 4.65, "b": 4.962, "c": 6.856}, "sites": [["Mg", "4e", 0, 0.25, 0.6242], ["Co", "4c", 0.25, 0.25, 0.25], ["Ni", "4a", 0, 0, 0]], "relaxed_in": "r²SCAN", "starting_structure": "a calculated one from the Alexandria database"}, "ground_state": {"method": "r²SCAN", "program": "dft", "energy_above_hull_meV_per_atom": 31, "magnetic_order": "ferromagnetic"}, "notes_on_the_results": {"notes": ["With 2% less and more volume (steps of 0.02 in ln V), and the shape and atoms relaxed, in the same magnetic order, the pressure changes by +2.65 and −2.42 GPa, which is a bulk modulus of 127 GPa. Each 1% of volume changes a by 0.29%, b by 0.39% and c by 0.32%.", "The integral of the spin density's size, which is 0.91 μB per atom, changes by −1.31% when squeezed and by +1.30% when stretched, so d ln m/d ln V is 0.65. The net moment changes by −0.024 and +0.024 μB per formula unit."]}, "run_times": {"this_property": ["r²SCAN relaxation in a fixed cell, 6 runs (6 atoms, 1,152 k-points, spin-polarised): from 20 s (1 step) to 28 s (2 steps) on 16 vCPUs (Intel Xeon), summing to 2.3 min."]}}